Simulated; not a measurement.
{"material": "amorphous Si₇₄N₁₇O₉ at 2.383 g/cm³", "nominal_atomic_percent": {"N": 17.0, "O": 9.0, "Si": 74.0}, "how_its_cells_were_made": "Learned potentials (NEPs) cooled 6 melts of about 100 atoms (starting temperature 2900 to 3400 K) at 5.1 to 22 K/ps, at the stated density. Of several coolings of each, the amorphous one of lowest energy was annealed by the learned potential PET-MAD. The amorphous ones were 6 from NEP89. VASP, in r²SCAN+rVV10 without spin, then relaxed each glass's atoms at 0 K. Springs hindered gas molecules from forming while it was hot. The density is an input. So fast a quench leaves far more dangling bonds than a real film has, and the composition may really crystallise or unmix.", "cell": "Number 2 of 6. One cell's values scatter about the glass's.", "atoms_in_the_cell": {"N": 18, "O": 9, "Si": 76}, "structure": {"method": "A learned potential's quench, last relaxed in r²SCAN+rVV10 by our DFT code.", "cubic_cell_side_angstrom": 12.081, "positions_angstrom": {"N": [[5.16, 10.66, 0.22], [10.12, 0.32, 10.65], [9.61, 8.07, 1.17], [8.74, 0.03, 6.42], [9.68, 11.02, 4.05], [10.62, 6.96, 7.2], [8.48, 1.49, 8.75], [8.54, 8.04, 8.74], [9.32, 9.38, 6.36], [9.9, 9.75, 11.04], [7.4, 12.08, 11.0], [10.27, 1.24, 2.67], [7.21, 9.31, 10.82], [7.96, 10.28, 1.19], [8.09, 8.8, 3.88], [10.86, 10.69, 1.5], [8.68, 10.77, 8.83], [8.12, 6.84, 6.04]], "O": [[2.75, 0.3, 8.49], [5.25, 1.18, 0.04], [3.18, 0.28, 1.47], [6.34, 2.65, 10.36], [3.71, 2.48, 9.79], [5.22, 0.43, 9.55], [5.28, 4.56, 9.02], [4.6, 4.26, 11.52], [3.13, 0.11, 11.03]], "Si": [[4.17, 12.07, 0.23], [1.56, 8.14, 3.2], [2.28, 4.39, 4.19], [2.91, 7.65, 5.08], [3.65, 0.85, 9.67], [1.03, 2.64, 7.02], [5.27, 8.28, 2.39], [9.59, 9.72, 0.72], [2.22, 4.57, 7.83], [5.15, 8.11, 4.76], [6.02, 1.98, 6.02], [11.53, 8.15, 4.3], [5.64, 4.37, 5.96], [0.84, 7.68, 12.05], [9.93, 5.22, 11.66], [4.91, 11.85, 5.77], [9.4, 3.37, 5.85], [8.64, 9.38, 9.85], [7.39, 7.29, 4.51], [10.82, 11.7, 2.94], [5.93, 2.17, 3.59], [6.9, 10.62, 11.89], [7.74, 3.33, 2.56], [0.77, 5.54, 9.38], [4.14, 5.72, 0.05], [0.29, 10.94, 0.57], [0.37, 2.35, 0.23], [4.22, 9.14, 0.45], [4.1, 7.62, 10.67], [10.84, 2.73, 1.89], [1.69, 7.65, 9.89], [4.59, 4.25, 3.8], [7.32, 6.86, 9.3], [2.68, 9.48, 6.45], [0.93, 0.41, 3.75], [1.02, 8.94, 7.97], [8.16, 1.53, 7.03], [1.92, 9.33, 1.18], [0.25, 4.51, 11.42], [10.38, 1.91, 11.22], [8.45, 0.01, 4.7], [9.52, 10.83, 7.31], [1.47, 0.38, 7.44], [4.96, 3.5, 10.17], [9.13, 7.82, 7.11], [11.02, 3.88, 3.98], [1.54, 0.65, 1.47], [1.35, 5.83, 2.68], [6.71, 7.68, 11.38], [9.52, 2.86, 9.23], [8.57, 4.96, 8.83], [5.29, 5.91, 2.14], [7.89, 5.1, 6.45], [7.14, 9.71, 2.66], [7.59, 5.69, 2.66], [9.17, 2.02, 3.81], [9.01, 3.26, 0.57], [11.13, 10.97, 10.59], [2.46, 11.59, 5.44], [4.45, 5.33, 7.78], [8.42, 6.86, 0.73], [6.26, 11.74, 3.81], [8.64, 0.12, 9.78], [1.85, 5.66, 0.49], [6.15, 1.09, 10.75], [1.7, 5.86, 5.96], [10.75, 5.62, 8.3], [9.56, 9.4, 4.6], [11.19, 6.09, 3.25], [0.82, 2.64, 4.67], [0.01, 7.46, 6.44], [5.18, 7.58, 8.44], [4.99, 9.5, 6.75], [11.81, 10.92, 8.24], [10.92, 6.91, 1.05], [11.01, 3.43, 7.52]]}}, "density": {"method": "It's an input.", "g_per_cm3": 2.38}, "pressure": {"method": "The static pressure at that density, in r²SCAN+rVV10 by our DFT code.", "known_error": "It was within 1.5 GPa of VASP's in 19 films. It depends on the quench, and isn't a prediction of a deposited film's stress.", "gpa": -1.0}, "thermal_conductivity": {"method": "Calculated by the harmonic theory of Allen and Feldman, in r²SCAN+rVV10 without spin, by our plane-wave PAW DFT code. That relaxed the cell's atoms again at its volume, to 0.003 eV/Å, and found its force constants by perturbation theory, at 500 eV and the k-point (¼, ¼, ¼). They were interpolated to 4×4×4 wavevectors, with the long-ranged forces of the Born charges. A mode's diffusivity sums its couplings to the others by the heat flux, and we gave that sum's delta function a Gaussian's standard deviation of 1.2 meV, which is four spacings of the lower half of the modes. The modes have Bose–Einstein statistics, and the structure is frozen at every temperature. Anharmonicity, the long free paths of sound waves, any electrons' heat and a film's interfaces are left out.", "known_error": "It failed its check, and can read far too low. For 17 films of silicon nitride, silicon and carbon at room temperature, it gave a median 0.7 of the measured value, and 0.4 to 1.0 for eight in ten. It told them apart no better than one constant does. Hydrogenated silicon came out at a third of the measured value, and a bulk diamond-like carbon at under a tenth. Three carbon films read 0.8 to 1.5 at room temperature, and 0.4 to 0.9 at 100 K.", "cautions": ["Some of these results are doubtful; see the notes after them."], "at_300_k_w_per_m_k": 0.726, "along_x_y_and_z_at_300_k_w_per_m_k": [0.658, 0.765, 0.754], "by_temperature_w_per_m_k": {"100 K": 0.402, "150 K": 0.549, "200 K": 0.637, "250 K": 0.691, "300 K": 0.726, "400 K": 0.766, "500 K": 0.787, "600 K": 0.799}, "notes_on_the_results": {"cautions": ["In this cell, halving or doubling the Gaussian changes the value at 100 K by 14%."]}}, "dielectric_response": {"method": "Perturbation theory in r²SCAN+rVV10 by our DFT code, on a shifted 2×2×2 mesh, with the ions' part from the harmonic modes at Γ. One soft mode can dominate that part in a cell.", "known_error": "These weren't checked against measurements, and defect levels in a quenched cell's gap can inflate them. In 16 cells the electronic constant was a median 7% above that of a method in VASP, and the static one 11%.", "electronic_dielectric_constant": 13.1, "static_dielectric_constant": 15.9, "mean_born_charges_e": {"N": -3.25, "O": -2.28, "Si": 1.04}}, "run_times": ["r²SCAN+rVV10 relaxation, perturbation theory with a field and Allen–Feldman sums in our DFT code (103 atoms): 898 s on 16 vCPUs (AMD EPYC)."]}